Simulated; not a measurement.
{"formula": "CuAlTiS4", "space_group": "Imma", "property": "plasma frequency and Fermi velocity", "method": {"name": "r²SCAN", "program": "The DFT code and BoltzTraP2 26.3.1", "known_error": "In our tests on 28 metals, its plasma frequencies missed the measured ones by 13% in the median and were mostly too high, most of all in the magnets Fe and FeSn, at 1.7 and 2.6 times the measured."}, "notes": ["BoltzTraP2 interpolated the bands from 2471 irreducible k-points. The sums over the Fermi surface are at 300 K, without spin–orbit coupling. The plasma frequency is Drude's, unscreened. All electrons are taken to have one mean free path λ, which isn't calculated. Correlations that make electrons heavier are left out.", "The remaining notes are on the crystal's structure and ground state.", "r²SCAN puts Cu's and Ag's filled d levels too high, so such a compound's gap is typically 0.6 to 1.1 eV too narrow, and can close."], "caution": "Some of these results are doubtful; see the notes after them.", "structure": {"cell": {"a": 6.977, "b": 7.048, "c": 10.061}, "sites": [["Cu", "4e", 0, 0.25, 0.622], ["Al", "4a", 0, 0, 0], ["Ti", "4c", 0.25, 0.25, 0.25], ["S", "8h", 0, 0.0093, 0.245], ["S", "8i", 0.2329, 0.25, 0.007]], "relaxed_in": "r²SCAN", "starting_structure": "a calculated one from the Alexandria database"}, "values": {"plasma_frequency_eV": 0.39, "rms_fermi_velocity_1e5_m_per_s": 1.98, "resistivity_times_mean_free_path_1e-16_ohm_m2": 690, "lowest_plasma_frequency_eV": 0.32, "highest_plasma_frequency_eV": 0.45, "resistivity_times_mean_free_path_along_best_axis_1e-16_ohm_m2": 528, "resistivity_times_mean_free_path_along_worst_axis_1e-16_ohm_m2": 936}, "ground_state": {"method": "r²SCAN", "program": "dft", "energy_above_hull_meV_per_atom": 10, "magnetic_order": "none"}, "notes_on_the_results": {"notes": ["The plasma frequency is 0.45 eV along a, 0.38 along b and 0.32 along c, with a root mean square of 0.39. On their own k-mesh, these sums have 0.026 states per eV and atom at the Fermi level.", "The resistivity times λ is 528 × 10⁻¹⁶ Ω m² along a, 723 along b and 936 along c, with a harmonic mean of 690.", "In this method it has few carriers, whose number rests on a slight overlap of the bands, so these figures are only rough."]}, "run_times": {"this_property": ["r²SCAN single point with band energies, 10 runs (14 atoms, 200 k-points): from 12 s (bands at 58 k-points) to 49 s (bands at 1,236 k-points) on 16 vCPUs (AMD EPYC), summing to 4.1 min.", "BoltzTraP2, band interpolation and Boltzmann transport, 5 runs (14 atoms, 5 bands): from 2 s (58 irreducible k-points) to 36 s (2,471 irreducible k-points) on 4 vCPUs (AMD EPYC), summing to 50 s.", "Together these used 69 vCPU-minutes."]}}